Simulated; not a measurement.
{"formula": "SrPd2Zn9", "space_group": "I4_1/amd", "property": "plasma frequency and Fermi velocity", "method": {"name": "r²SCAN", "program": "The DFT code and BoltzTraP2 26.3.1", "known_error": "In our tests on 28 metals, its plasma frequencies missed the measured ones by 13% in the median and were mostly too high, most of all in the magnets Fe and FeSn, at 1.7 and 2.6 times the measured."}, "notes": ["BoltzTraP2 interpolated the bands from 2615 irreducible k-points. The sums over the Fermi surface are at 300 K, without spin–orbit coupling. The plasma frequency is Drude's, unscreened. All electrons are taken to have one mean free path λ, which isn't calculated. Correlations that make electrons heavier are left out."], "values": {"plasma_frequency_eV": 3.79, "rms_fermi_velocity_1e5_m_per_s": 4.11, "resistivity_times_mean_free_path_1e-16_ohm_m2": 15.9, "lowest_plasma_frequency_eV": 3.69, "highest_plasma_frequency_eV": 3.84, "resistivity_times_mean_free_path_along_best_axis_1e-16_ohm_m2": 15.5, "resistivity_times_mean_free_path_along_worst_axis_1e-16_ohm_m2": 16.6}, "structure": {"origin_choice": 2, "cell": {"a": 10.59, "c": 6.948}, "sites": [["Sr", "4a", 0, 0.75, 0.125], ["Pd", "8d", 0, 0, 0.5], ["Zn", "4b", 0, 0.25, 0.375], ["Zn", "32i", 0.1232, 0.0412, 0.1839]], "relaxed_in": "r²SCAN", "starting_structure": "a calculated one from the Alexandria database"}, "ground_state": {"method": "r²SCAN", "program": "dft", "energy_above_hull_meV_per_atom": 6, "magnetic_order": "none"}, "notes_on_the_results": {"notes": ["The plasma frequency is 3.84 eV in the ab plane and 3.69 along c, with a root mean square of 3.79. On their own k-mesh, these sums have 0.53 states per eV and atom at the Fermi level.", "The resistivity times λ is 15.5 × 10⁻¹⁶ Ω m² in the ab plane and 16.6 along c, with a harmonic mean of 15.9."]}, "run_times": {"this_property": ["r²SCAN single point with band energies, 13 runs (24 atoms, 160 k-points): from 23 s (bands at 36 k-points) to 4.0 min (bands at 871 k-points) on 16 vCPUs, summing to 24 min.", "BoltzTraP2, band interpolation and Boltzmann transport, 6 runs (24 atoms): from 3 s (10 bands, 36 irreducible k-points) to 58 s (10 bands, 2,615 irreducible k-points) on 4 vCPUs (AMD EPYC), summing to 84 s.", "Together these used 6.6 vCPU-hours."]}}